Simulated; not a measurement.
{"material": "amorphous Zr₅₅Nb₂₅Al₂₀ oxide", "family": "optical oxide films and glasses", "design": {"base": "Zr", "second": "Nb", "second_percent": 25, "third": "Al", "third_percent": 20, "fourth": null, "fourth_percent": 0}, "nominal_atomic_percent": {"Al": 6.61, "Nb": 8.26, "O": 66.94, "Zr": 18.18}, "method": "One cell of this glass, which learned potentials quenched from the melt and DFT then relaxed. One cell's values scatter about the glass's. Springs kept the hot anions from pairing. So fast a quench leaves more disorder than a real glass has, and the composition may really crystallise or unmix. VASP then calculated the cells in r²SCAN+rVV10 at one k-point, without spin. A cell counts as relaxed if no force is over 0.15 eV/Å. A learned potential proposes how the ions follow a strain or a field, and directions in which it slides are pinned. That can leave one cell's modulus a fifth too high. The moduli are Voigt's averages, an upper bound. Neighbours are counted within 1.32 times the cation's usual distance to its three nearest anions, and their means are over the cations. The mean bond length averages each kind of bond's median. The formation energy is from the elements' crystals and molecules, whose runs had their own cutoff and k-meshes, with no correction. The electrons' responses are plain r²SCAN's. The spectrum is of independent electrons on a finer mesh, with the empty bands raised by HSE06's shift. Tauc's line is fitted where α is 30,000 to 200,000 per cm, and no gap is given where it ends well below the cells' lowest transitions. The index is at 633 nm, from ε∞ in a finite field, with that spectrum's dispersion.", "check_against_measurements": {"summary": "Against measurements on dense films and bulk glasses of oxides and oxynitrides, this method's mean error, and its root-mean-square error in a change, were: density 1% low and 5% (45 cases); Young's modulus 18% low and 21% (29 cases); index 1% high and 3% (34 cases); dielectric constant κ 3% low and 37% (76 cases); Tauc gap 13% low and 23% (31 cases, and 1 with no value). Over amorphous materials of all sorts, they were 1% high and 2% for 50 bond lengths, and 1% high and 13% for 53 coordination numbers. No formation energy or thermal conductivity was compared.", "properties": {"density": {"bar": "met", "least_change_taken_as_resolved": "12%"}, "Young's modulus": {"bar": "missed, with an error in a change of 21% (23% among films), against a bar of 11% and 64% for predicting no change", "least_change_taken_as_resolved": "26%"}, "refractive index": {"bar": "missed, with an error in a change of 4.1% among films, against a bar of 3.5% and 19% for predicting no change", "least_change_taken_as_resolved": "7%"}, "dielectric constant κ": {"bar": "missed, with an error in a change of 37% (45% among films), against a bar of 15% and 90% for predicting no change", "least_change_taken_as_resolved": "57%"}, "Tauc gap": {"bar": "missed, with an error in a change of 23%, against a bar of 9% and 39% for predicting no change", "least_change_taken_as_resolved": "26%"}, "mean bond length": {"bar": "missed, with an error in a change of 2.7% among films, against a bar of 2% and 22% for predicting no change", "least_change_taken_as_resolved": "4%"}, "mean coordination number": {"bar": "missed, with an error in a change of 13% (15% among films), against a bar of 10% and 69% for predicting no change", "least_change_taken_as_resolved": "17%"}}}, "known_limit": "In the comparison with measurements, five of nine films with much La or Zr had a calculated κ of 1.6 to 1.8 times the measured one, though two of LaLuO₃ had a third too little. So a rise in κ that comes from adding either may not be real.", "atoms_in_the_cell": {"Al": 6, "Nb": 8, "O": 65, "Zr": 18}, "density_g_per_cm3": 4.871, "youngs_modulus_gpa": 111.682, "mean_coordination": 6.031, "mean_bond_length_angstrom": 2.051, "formation_energy_ev_per_atom": -3.369, "bulk_modulus_gpa": 110.237, "shear_modulus_gpa": 41.95, "failures": [], "structure_from_the_learned_potential": {"cubic_cell_side_angstrom": 10.715, "positions_angstrom": {"Al": [[1.668, 7.983, 6.101], [8.449, 7.262, 7.216], [1.514, 2.584, 6.944], [6.629, 9.223, 6.062], [10.452, 10.093, 4.616], [8.231, 9.316, 2.589]], "Nb": [[8.951, 1.085, 0.536], [3.835, 5.557, 1.623], [5.354, 0.489, 3.236], [4.035, 8.381, 4.269], [1.92, 1.611, 3.456], [8.996, 4.883, 10.544], [7.918, 1.663, 5.615], [4.043, 9.81, 7.79]], "O": [[4.889, 6.93, 5.213], [3.191, 3.238, 7.322], [2.049, 6.179, 6.09], [5.533, 9.562, 4.784], [0.486, 1.188, 7.524], [6.124, 1.569, 4.827], [2.345, 10.034, 8.672], [7.165, 0.742, 10.473], [8.079, 2.517, 7.321], [5.656, 3.926, 6.357], [2.534, 6.751, 0.559], [5.862, 8.736, 7.605], [10.456, 5.652, 3.761], [0.335, 9.271, 9.866], [2.111, 5.723, 8.93], [7.237, 8.38, 9.974], [4.283, 0.629, 6.829], [4.002, 8.032, 9.109], [9.117, 0.361, 8.841], [5.316, 6.503, 0.581], [1.023, 3.434, 8.671], [7.082, 6.264, 7.664], [2.204, 1.368, 1.637], [3.28, 8.769, 6.329], [0.412, 9.291, 6.003], [3.418, 4.222, 4.94], [8.614, 2.988, 4.579], [8.983, 8.639, 8.21], [9.275, 4.41, 8.471], [5.204, 10.58, 9.243], [7.847, 4.261, 1.519], [9.75, 6.439, 6.367], [0.031, 1.31, 10.496], [3.877, 10.054, 3.118], [2.04, 8.131, 4.235], [7.111, 10.588, 2.923], [2.172, 1.814, 5.473], [10.109, 6.396, 9.556], [10.304, 4.399, 1.029], [3.631, 4.101, 0.479], [4.07, 7.529, 2.658], [8.474, 6.552, 0.782], [5.498, 3.049, 9.131], [7.936, 5.407, 3.743], [9.577, 8.908, 3.683], [7.848, 8.04, 5.738], [8.664, 2.806, 10.23], [5.199, 5.009, 2.729], [7.243, 10.694, 6.808], [9.298, 0.497, 5.263], [8.954, 9.86, 1.038], [3.178, 1.729, 9.872], [3.892, 1.859, 3.746], [7.062, 5.174, 9.858], [2.305, 5.698, 2.819], [7.483, 7.759, 2.881], [0.913, 0.074, 3.569], [4.679, 5.405, 8.363], [9.125, 1.907, 2.107], [0.79, 3.138, 3.458], [5.269, 1.38, 1.618], [0.035, 7.78, 1.355], [2.359, 9.312, 0.708], [1.032, 7.78, 7.819], [0.589, 3.984, 6.261]], "Zr": [[3.149, 3.965, 9.224], [6.861, 5.985, 2.023], [1.845, 0.392, 10.645], [1.785, 7.879, 2.096], [9.335, 3.963, 2.889], [2.106, 7.858, 9.639], [5.182, 1.559, 10.354], [4.277, 2.396, 5.688], [9.879, 2.389, 8.626], [4.228, 5.455, 6.317], [6.865, 4.191, 8.099], [0.4, 5.502, 7.79], [5.828, 6.979, 9.335], [10.712, 9.885, 7.962], [8.974, 6.965, 4.349], [9.406, 8.088, 10.521], [7.257, 10.112, 8.821], [1.474, 4.85, 4.517]]}}, "structure_relaxed_by_dft": {"cubic_cell_side_angstrom": 10.694, "positions_angstrom": {"Al": [[1.616, 7.91, 6.113], [8.444, 7.233, 7.196], [1.55, 2.551, 6.919], [6.605, 9.154, 5.969], [10.496, 10.085, 4.632], [8.211, 9.403, 2.683]], "Nb": [[8.933, 1.087, 0.473], [3.842, 5.554, 1.63], [5.352, 0.47, 3.394], [3.9, 8.407, 4.273], [2.054, 1.503, 3.417], [8.962, 4.892, 10.479], [7.962, 1.589, 5.531], [4.021, 9.787, 7.751]], "O": [[4.793, 6.98, 5.234], [3.191, 3.262, 7.312], [2.011, 6.122, 6.135], [5.565, 9.458, 4.624], [0.564, 1.17, 7.542], [6.088, 1.617, 4.897], [2.337, 9.996, 8.689], [7.145, 0.792, 10.381], [8.081, 2.502, 7.209], [5.638, 3.992, 6.346], [2.501, 6.692, 0.576], [5.803, 8.751, 7.514], [10.492, 5.629, 3.735], [0.298, 9.261, 9.856], [2.099, 5.714, 8.952], [7.164, 8.43, 9.903], [4.268, 0.611, 6.766], [3.991, 8.01, 9.095], [9.088, 0.388, 8.795], [5.316, 6.518, 0.609], [1.021, 3.441, 8.661], [7.069, 6.264, 7.673], [2.302, 1.326, 1.592], [3.198, 8.756, 6.32], [0.428, 9.252, 6.013], [3.442, 4.259, 4.933], [8.599, 2.912, 4.449], [8.941, 8.641, 8.162], [9.24, 4.419, 8.406], [5.169, 10.59, 9.196], [7.832, 4.272, 1.498], [9.773, 6.445, 6.341], [0.042, 1.297, 10.455], [3.595, 10.262, 3.561], [1.919, 8.023, 4.248], [7.296, 0.053, 3.318], [2.237, 1.819, 5.428], [10.041, 6.41, 9.503], [10.296, 4.438, 0.969], [3.738, 4.069, 0.493], [3.977, 7.652, 2.623], [8.372, 6.567, 0.703], [5.516, 2.966, 9.075], [7.982, 5.416, 3.72], [9.588, 8.926, 3.711], [7.829, 7.969, 5.707], [8.66, 2.821, 10.143], [5.194, 5.095, 2.791], [7.245, 10.629, 6.687], [9.476, 0.545, 5.417], [8.846, 9.87, 1.071], [3.159, 1.73, 9.824], [4.035, 1.996, 3.652], [7.01, 5.113, 9.835], [2.326, 5.671, 2.828], [7.496, 7.806, 2.864], [0.9, 0.068, 3.507], [4.654, 5.379, 8.391], [9.117, 1.944, 2.02], [0.901, 3.063, 3.405], [5.251, 0.815, 1.6], [10.619, 7.739, 1.354], [2.277, 9.242, 0.756], [1.013, 7.756, 7.836], [0.575, 3.916, 6.243]], "Zr": [[3.12, 3.933, 9.233], [6.87, 6.016, 2.05], [1.823, 0.343, 10.606], [1.675, 7.763, 2.12], [9.345, 3.952, 2.837], [2.092, 7.828, 9.642], [5.144, 1.529, 10.368], [4.307, 2.454, 5.676], [9.861, 2.399, 8.54], [4.178, 5.493, 6.349], [6.85, 4.151, 8.063], [0.413, 5.488, 7.777], [5.808, 6.946, 9.333], [10.686, 9.869, 7.934], [9.028, 6.974, 4.327], [9.323, 8.112, 10.492], [7.217, 10.126, 8.73], [1.479, 4.737, 4.504]]}}, "run_times": ["melt and quench on the learned potential PET-MAD-S 1.6 (with VASP's single points, to correct its pressure), 6 runs (97 to 103 atoms): 2,845 to 6,579 s each on 4 vCPUs (AMD EPYC, Intel Xeon).", "r²SCAN+rVV10 relaxation in VASP, 6 runs (97 to 103 atoms): 214 to 825 s each on 16 vCPUs (AMD EPYC, Intel Xeon).", "r²SCAN response to a field in VASP, 4 runs (97 to 103 atoms): 1,062 to 1,301 s each on 16 vCPUs (Intel Xeon).", "r²SCAN+rVV10 force constants in VASP, 4 runs (97 to 103 atoms): 393 to 776 s each on 16 vCPUs (AMD EPYC, Intel Xeon).", "r²SCAN+rVV10 elastic constants in VASP, 6 runs (97 to 103 atoms): 702 to 1,089 s each on 16 vCPUs (AMD EPYC, Intel Xeon).", "HSE06 levels in VASP, 4 runs (97 to 103 atoms): 171 to 319 s each on 16 vCPUs (AMD EPYC, Intel Xeon).", "r²SCAN optical spectrum in VASP, 4 runs (97 to 103 atoms): 527 to 1,328 s each on 16 vCPUs (AMD EPYC, Intel Xeon)."]}